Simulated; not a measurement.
{"material": "amorphous SiO₂/largely crystalline HfO₂ with an oxide layer of 50% Gd and 50% Ge", "family": "dipole layers between amorphous silica and largely crystalline hafnia", "design": {"dopant": "Ge", "codopant": "Gd", "share": 50}, "added_cations_1e14_per_cm2": {"Gd": 3.63, "Ge": 3.63}, "method": "Learned potentials made this structure. NEP89 quenched the two films, and PET-MAD relaxed them, and then, with every mass set to 25 u, melted the middle of the stack at 5000 K, held it at 3200 K for 4.5 ps, cooled it to 1400 K in 9 ps and then to 100 K, and relaxed it. r²SCAN in VASP at 420 eV (PAW, Γ point, dipole correction) then relaxed it for up to 12 steps, towards 0.12 eV/Å. Atoms tagged 0 stayed where the potentials put them, and those tagged 2 moved as one body. A threshold shift is the vacuum step of a blank, which is the same stack with a layer of HfO₂, less this stack's. The learned potential is poor for open 4f shells, so it melted Y in place of Gd, and only the DFT relaxation tells the two apart. There Gd is trivalent, with its 4f electrons held in the core, so their levels are left out of the gap. Our DFT code has no PAW file of Eu, Gd or Yb with 4f in the core, so VASP calculated these cells. The undoped ones are our DFT code's.", "check_against_measurements": "This method missed its check: for six elements, differences between mean shifts were 0.32 V off, where 0.25 was allowed and predicting no change gives 0.44. That supports a large change's direction, and not its size. The other quantities are unchecked. Measured with Gd alone, in other stacks: about −0.35 V from a cap of unknown dose, though +0.11 V without the gate's silicon overlayer (Caraveo-Frescas et al., Applied Physics Letters, 2012). No measured shift was compared for Ge.", "limits": "There is no silicon channel, gate metal or fixed charge, and the layer was put at the interface by hand. The potentials have no explicit long-range electrostatics. PET-MAD's energies favour large dipoles more than r²SCAN's do, so it probably exaggerates differences between layers. The slab's free faces can set its gap. The melt's height is fixed by an assumed volume for each oxide, which the added thickness mostly repeats.", "note": "This is one small glass. Its step scatters from glass to glass by 0.6 to 1.2 V, depending on the layer, so only the mean of many is a prediction. A state's shares are of its weight inside VASP's PAW spheres, and another division would give other shares.", "zero_of_the_shifts": "The blank only adds HfO₂ to HfO₂, which should shift nothing, yet its vacuum step lies 0.26 ± 0.05 V from that of the stack with no layer, for an unknown cause. So the zero of these shifts is unsure by about that much, and those from the blank were mostly more negative than the measured ones.", "threshold_shift_of_all_cells_V": {"mean": -0.28, "standard_error": 0.069, "cells": 125, "mean_from_the_stack_with_no_layer": -0.024}, "r2SCAN": {"vacuum_step_hafnia_less_silica_eV": -1.663, "slab_gap_eV": 4.116, "highest_filled_state_shares": {"Si": 0.01, "O": 0.98, "Hf": 0.0, "Gd": 0.0, "Ge": 0.0}, "lowest_empty_state_shares": {"Si": 0.01, "O": 0.41, "Hf": 0.21, "Gd": 0.06, "Ge": 0.3}, "threshold_shift_V": 0.155, "largest_force_left_eV_per_angstrom": 0.278, "dopants": {"Gd": {"effective_coordination_number": 5.0, "oxygen_bond_angstrom": 2.265, "share_of_its_oxygens_on_Si": 0.53, "share_of_its_oxygens_on_Hf": 0.37}, "Ge": {"effective_coordination_number": 3.94, "oxygen_bond_angstrom": 1.766, "share_of_its_oxygens_on_Si": 0.4, "share_of_its_oxygens_on_Hf": 0.53}}, "Si_O_Si_bridges": 41, "oxygens_on_one_Si": 15, "O_O_bonds": 0}, "structure_from_the_learned_potentials": {"cell_angstrom": [10.5, 10.5, 29.0], "elements": "Si O O O O O O Si O Si O O Si O Si Si O O O O O O O Si O Si Si Si O Si O O Si O Si O O O Si Si O O O O O O Si Si O O O O O O Si Si O O O O O Si Si O O O O Si O Si O Si O Hf Hf O Hf Hf Hf O O Hf Hf O O Hf Hf O Hf O O O O O O O Hf O Hf Hf O O O Hf O O O O O O Hf O O Hf O O O Hf O O O Hf O O O Hf O Hf O O O O O O O Hf Hf O Hf Hf O O O O O O O Gd Ge Ge O Gd Gd O O O O Ge O Gd O O O O Ge O", "tags": "0001010101010001011001101010100111000001011010011110001100101100101111101222212122212212112121222111122122112211111112222221122111212121122121111111111111111111111111", "positions_angstrom": [[4.192, 7.309, 6.13], [10.113, 2.678, 6.806], [5.676, 0.878, 5.008], [6.757, 5.722, 12.104], [7.445, 2.252, 6.514], [6.298, 8.703, 12.409], [2.158, 2.069, 6.285], [5.555, 9.577, 11.25], [2.629, 6.923, 5.903], [0.367, 2.217, 15.064], [1.363, 6.406, 8.231], [2.696, 7.224, 12.449], [7.486, 5.762, 8.465], [6.693, 7.176, 8.352], [5.198, 10.013, 5.827], [9.431, 1.33, 10.125], [8.448, 8.192, 6.264], [7.433, 5.154, 9.923], [7.027, 7.11, 16.393], [10.499, 6.681, 5.863], [5.989, 3.708, 5.14], [2.89, 2.614, 10.8], [10.376, 8.206, 9.331], [3.377, 1.341, 7.08], [8.42, 7.844, 10.953], [1.363, 6.176, 6.603], [3.401, 3.6, 12.026], [5.959, 2.256, 5.891], [6.218, 0.592, 11.26], [1.162, 3.162, 6.966], [6.44, 9.789, 6.849], [4.558, 4.658, 11.748], [1.156, 7.265, 9.587], [9.378, 10.313, 10.71], [8.837, 1.728, 7.111], [5.156, 6.067, 5.771], [8.263, 9.516, 8.667], [6.666, 4.734, 7.511], [5.213, 7.354, 8.968], [1.578, 6.035, 12.253], [4.788, 8.552, 5.224], [6.147, 3.228, 10.65], [5.004, 6.019, 9.847], [4.737, 2.256, 6.991], [8.532, 2.18, 11.204], [1.644, 3.34, 8.522], [6.424, 5.077, 5.917], [6.893, 2.099, 11.515], [3.941, 2.608, 13.208], [1.718, 1.586, 14.573], [0.353, 6.297, 13.285], [8.926, 6.031, 7.781], [8.643, 1.626, 8.719], [3.774, 10.405, 6.497], [5.929, 4.927, 10.796], [7.672, 6.234, 15.264], [4.245, 7.67, 7.728], [7.83, 5.786, 5.416], [4.024, 9.656, 11.831], [1.404, 4.589, 6.28], [2.292, 8.321, 10.171], [9.079, 8.932, 9.931], [8.938, 6.659, 6.271], [8.978, 0.225, 6.499], [0.523, 1.653, 10.079], [2.813, 1.052, 8.578], [0.944, 6.161, 10.757], [1.99, 2.133, 9.544], [2.127, 4.526, 12.478], [2.602, 8.719, 11.746], [5.396, 8.732, 9.886], [8.029, 9.513, 7.056], [9.583, 9.64, 18.235], [9.469, 1.475, 23.565], [4.221, 9.308, 22.464], [0.722, 7.869, 23.988], [5.97, 1.473, 23.566], [0.641, 3.001, 18.706], [9.469, 6.724, 23.564], [4.07, 9.54, 20.28], [2.471, 8.192, 22.172], [7.719, 9.311, 22.467], [2.471, 6.721, 23.561], [4.114, 4.285, 20.261], [0.717, 5.429, 23.931], [0.72, 4.058, 22.462], [9.472, 5.782, 19.809], [7.715, 5.431, 23.937], [2.378, 0.457, 19.908], [0.668, 9.579, 20.308], [7.721, 2.623, 23.991], [7.521, 1.555, 19.715], [5.97, 2.944, 22.176], [4.286, 1.564, 20.147], [7.721, 7.872, 23.992], [4.22, 7.87, 23.99], [7.719, 4.061, 22.465], [0.634, 8.13, 16.315], [0.697, 8.283, 18.391], [5.926, 0.225, 19.87], [7.76, 9.608, 20.355], [2.47, 2.941, 22.17], [4.218, 2.62, 23.99], [3.966, 8.499, 18.411], [7.715, 0.182, 23.94], [9.458, 0.222, 21.98], [3.961, 3.361, 16.401], [5.917, 9.186, 18.577], [0.723, 2.62, 23.989], [2.466, 0.217, 21.979], [2.481, 5.8, 19.799], [4.434, 6.794, 19.626], [2.336, 9.694, 18.352], [4.188, 2.891, 18.654], [0.542, 1.597, 20.104], [9.642, 6.962, 18.198], [1.754, 9.717, 12.637], [0.721, 9.308, 22.463], [9.469, 8.196, 22.176], [5.965, 0.221, 21.98], [0.717, 0.179, 23.932], [4.22, 4.059, 22.463], [2.467, 5.467, 21.978], [9.183, 5.647, 15.566], [5.953, 4.108, 18.404], [5.97, 6.721, 23.564], [5.964, 5.47, 21.978], [5.976, 5.542, 19.916], [0.796, 4.325, 20.266], [7.552, 6.717, 19.661], [4.221, 0.178, 23.935], [0.765, 6.863, 20.066], [5.971, 8.194, 22.176], [0.879, 3.103, 16.46], [9.458, 5.471, 21.979], [7.759, 3.16, 18.561], [9.402, 0.302, 19.85], [9.47, 2.945, 22.176], [2.47, 1.472, 23.563], [0.407, 6.554, 15.27], [4.22, 5.428, 23.934], [6.914, 4.872, 14.763], [7.734, 4.274, 20.344], [2.365, 4.401, 18.216], [7.479, 2.53, 16.514], [8.103, 7.072, 13.848], [9.412, 1.712, 18.095], [3.229, 0.531, 13.678], [5.538, 0.053, 16.545], [7.381, 7.361, 12.275], [9.85, 0.996, 15.497], [7.843, 8.266, 18.035], [5.604, 3.028, 14.805], [2.405, 1.926, 18.448], [2.452, 7.118, 18.201], [9.462, 4.254, 18.433], [2.046, 5.48, 15.521], [2.399, 4.096, 16.431], [10.081, 3.223, 14.113], [8.521, 4.286, 13.278], [5.132, 0.88, 15.049], [4.436, 9.213, 16.528], [7.378, 10.261, 16.559], [6.964, 2.631, 13.073], [8.538, 1.112, 16.593], [5.361, 1.216, 17.915]]}, "structure_after_r2SCAN": {"cell_angstrom": [10.5, 10.5, 29.0], "elements": "Si O O O O O O Si O Si O O Si O Si Si O O O O O O O Si O Si Si Si O Si O O Si O Si O O O Si Si O O O O O O Si Si O O O O O O Si Si O O O O O Si Si O O O O Si O Si O Si O Hf Hf O Hf Hf Hf O O Hf Hf O O Hf Hf O Hf O O O O O O O Hf O Hf Hf O O O Hf O O O O O O Hf O O Hf O O O Hf O O O Hf O O O Hf O Hf O O O O O O O Hf Hf O Hf Hf O O O O O O O Gd Ge Ge O Gd Gd O O O O Ge O Gd O O O O Ge O", "tags": "0001010101010001011001101010100111000001011010011110001100101100101111101222212122212212112121222111122122112211111112222221122111212121122121111111111111111111111111", "positions_angstrom": [[4.192, 7.309, 6.13], [10.113, 2.678, 6.806], [5.676, 0.878, 5.008], [6.553, 5.766, 12.042], [7.445, 2.252, 6.514], [6.249, 8.742, 12.42], [2.158, 2.069, 6.285], [5.449, 9.548, 11.254], [2.629, 6.923, 5.903], [-0.142, 1.976, 14.996], [1.363, 6.406, 8.231], [2.661, 7.159, 12.396], [7.486, 5.762, 8.465], [6.693, 7.176, 8.352], [5.198, 10.013, 5.827], [9.37, 1.318, 10.144], [8.448, 8.192, 6.264], [7.397, 5.15, 9.93], [6.61, 6.814, 16.235], [10.499, 6.681, 5.863], [5.989, 3.708, 5.14], [2.798, 2.548, 10.814], [10.344, 8.21, 9.364], [3.377, 1.341, 7.08], [8.349, 7.835, 10.956], [1.363, 6.176, 6.603], [3.252, 3.565, 12.022], [5.959, 2.256, 5.891], [6.077, 0.55, 11.102], [1.162, 3.162, 6.966], [6.44, 9.789, 6.849], [4.45, 4.556, 11.692], [1.118, 7.254, 9.568], [9.305, 10.31, 10.742], [8.837, 1.728, 7.111], [5.156, 6.067, 5.771], [8.263, 9.516, 8.667], [6.666, 4.734, 7.511], [5.213, 7.354, 8.968], [1.483, 6.026, 12.226], [4.788, 8.552, 5.224], [6.092, 3.223, 10.573], [4.934, 5.991, 9.79], [4.737, 2.256, 6.991], [8.394, 2.147, 11.205], [1.644, 3.34, 8.522], [6.424, 5.077, 5.917], [6.719, 2.019, 11.432], [3.647, 2.569, 13.254], [1.237, 1.337, 14.587], [0.242, 6.341, 13.212], [8.926, 6.031, 7.781], [8.643, 1.626, 8.719], [3.774, 10.405, 6.497], [5.817, 4.915, 10.742], [7.403, 6.004, 15.148], [4.245, 7.67, 7.728], [7.83, 5.786, 5.416], [3.92, 9.601, 11.827], [1.404, 4.589, 6.28], [2.301, 8.265, 10.101], [9.035, 8.923, 9.952], [8.938, 6.659, 6.271], [8.978, 0.225, 6.499], [0.461, 1.645, 10.064], [2.813, 1.052, 8.578], [0.886, 6.14, 10.718], [1.94, 2.105, 9.529], [1.992, 4.508, 12.454], [2.539, 8.641, 11.681], [5.35, 8.687, 9.905], [8.029, 9.513, 7.056], [8.98, 9.319, 18.186], [8.812, 1.117, 23.476], [3.564, 8.95, 22.376], [0.065, 7.511, 23.9], [5.313, 1.115, 23.477], [0.02, 2.672, 18.632], [8.812, 6.366, 23.475], [3.447, 9.184, 20.204], [1.814, 7.834, 22.083], [7.062, 8.953, 22.379], [1.814, 6.363, 23.472], [3.488, 3.944, 20.197], [0.06, 5.07, 23.842], [0.063, 3.7, 22.374], [8.854, 5.431, 19.745], [7.058, 5.073, 23.849], [1.747, 0.14, 19.838], [0.033, 9.23, 20.248], [7.064, 2.265, 23.903], [6.914, 1.198, 19.663], [5.313, 2.586, 22.087], [3.646, 1.212, 20.077], [7.064, 7.514, 23.903], [3.562, 7.511, 23.901], [7.062, 3.703, 22.377], [0.123, 7.918, 16.34], [0.076, 7.967, 18.388], [5.295, -0.104, 19.801], [7.114, 9.257, 20.278], [1.813, 2.583, 22.082], [3.561, 2.262, 23.901], [3.332, 8.192, 18.326], [7.058, -0.176, 23.851], [8.801, -0.136, 21.892], [3.415, 3.063, 16.387], [5.266, 8.907, 18.471], [0.066, 2.262, 23.9], [1.809, -0.141, 21.89], [1.852, 5.465, 19.738], [3.84, 6.447, 19.489], [1.721, 9.386, 18.298], [3.567, 2.558, 18.589], [-0.093, 1.246, 20.014], [9.045, 6.644, 18.186], [1.563, 9.589, 12.491], [0.064, 8.95, 22.375], [8.812, 7.838, 22.088], [5.308, -0.137, 21.891], [0.06, -0.179, 23.844], [3.563, 3.701, 22.374], [1.81, 5.109, 21.89], [8.902, 5.444, 15.519], [5.337, 3.762, 18.341], [5.313, 6.363, 23.476], [5.307, 5.112, 21.889], [5.341, 5.187, 19.842], [0.159, 3.974, 20.195], [6.925, 6.335, 19.59], [3.564, -0.18, 23.847], [0.142, 6.496, 20.042], [5.314, 7.836, 22.088], [0.291, 2.832, 16.419], [8.801, 5.113, 21.89], [7.13, 2.81, 18.522], [8.766, -0.036, 19.784], [8.813, 2.587, 22.088], [1.813, 1.114, 23.474], [0.048, 6.423, 15.173], [3.563, 5.069, 23.846], [6.679, 4.662, 14.574], [7.076, 3.905, 20.283], [1.739, 4.088, 18.169], [6.918, 2.271, 16.457], [7.941, 6.953, 13.838], [8.804, 1.384, 18.029], [2.864, 0.464, 13.645], [4.985, -0.223, 16.509], [7.279, 7.352, 12.259], [9.252, 0.805, 15.356], [7.221, 7.947, 17.99], [5.29, 2.874, 14.82], [1.784, 1.616, 18.401], [1.819, 6.811, 18.192], [8.822, 3.906, 18.391], [1.579, 5.231, 15.526], [1.842, 3.792, 16.381], [9.729, 3.026, 13.982], [8.234, 4.081, 13.005], [4.728, 0.672, 15.02], [3.812, 8.983, 16.454], [6.827, 9.989, 16.529], [6.671, 2.439, 13.01], [7.975, 0.843, 16.504], [4.796, 0.94, 17.884]]}, "run_times": ["melt and quench of 2 cells with the learned potential PET-MAD, 64 runs (166 atoms): 2,104 to 4,694 s each on 4 vCPUs (AMD EPYC, Intel Xeon).", "r²SCAN relaxation in VASP, 128 runs (166 atoms): 551 to 18,823 s each on 16 vCPUs (AMD EPYC, Intel Xeon).", "HSE06 single point in VASP, 4 runs (166 atoms): 1,430 to 2,333 s each on 16 vCPUs (AMD EPYC, Intel Xeon)."]}